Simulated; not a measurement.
{"formula": "YBi3Ru4O14", "space_group": "R-3m", "property": "magnetic ground state among collinear orders", "method": {"name": "r²SCAN", "program": "dft", "known_error": "On oxides and halides that come out as metals without a U in our tests, it told rightly whether a magnet has a net moment or is an antiferromagnet in 25 of 44, and gave moments to 32 of 38 that have no magnetic order. Its competing phases and elements may have used any of our builds. Put on one zero, their energies agreed within 0.13 meV per atom in nine of ten, but about one magnetic run in fifty ended in another state."}, "notes": ["The moments are spins alone, and a site's is that within a sphere whose radius is about 0.4 of its atom's shortest bond. That holds only a third to three quarters of a 4d or 5d ion's spin.", "A label such as Ru1 counts that element's sites, in the structure's order.", "The values with spin–orbit coupling rest on a further run, with no atom moved and the spins started along c. All the others leave it out.", "Without a U, r²SCAN can turn an insulating oxide or halide with moments into a metal.", "The magnetic orders were compared without spin–orbit coupling, which is strong on Ru, and can change which is lowest.", "r²SCAN can give a metal moments that are too large, or that the real one lacks, and can choose the wrong order."], "caution": "Some of these results are doubtful; see the notes after them.", "structure": {"cell": {"a": 7.245, "c": 17.956}, "sites": [["Y", "3a", 0, 0, 0], ["Bi", "9d", 0.5, 0, 0.5], ["Ru", "3b", 0, 0, 0.5], ["Ru", "9e", 0.5, 0, 0], ["O", "6c", 0, 0, 0.1201], ["O", "18h", 0.1357, 0.8643, 0.4428], ["O", "18h", 0.1377, 0.8623, 0.6934]], "relaxed_in": "r²SCAN", "starting_structure": "a calculated one from the Materials Project"}, "values": {"magnetic_order": "ferrimagnetic", "kind_of_order_is_decided_in_this_method": false, "net_moment_μB_per_formula_unit": 0.3, "magnetisation_T": 0.013, "site_moments_μB": {"Ru1": -0.94, "Ru2": [1.07, -0.98], "O2": [-0.01, -0.11], "O3": [0.11, 0.01]}, "spin_polarisation_at_fermi_level_percent": -19, "with_spin_orbit": {"sizes_of_spin_moments_μB": {"Ru": {"from": 0.88, "to": 1.03}}, "net_spin_moment_μB_per_formula_unit": 0.34}, "without_it_on_the_same_k_points": {"sizes_of_spin_moments_μB": {"Ru": {"from": 0.96, "to": 1.06}}, "net_spin_moment_μB_per_formula_unit": 0.2}, "list_of_orders": [{"order": "the ground state's order (spins opposed in 2/3 of the Ru2–Ru2 pairs at 3.62 Å, 2/3 of the Ru1–Ru2 pairs at 3.65 Å and 2/3 of the Ru2–Ru2 pairs at 6.27 Å)", "energy_meV_per_magnetic_atom": -88}, {"order": "spins opposed in 2/3 of the Ru2–Ru2 pairs at 3.62 Å, 2/3 of the Ru1–Ru2 pairs at 3.65 Å and 1/3 of the Ru2–Ru2 pairs at 6.27 Å", "energy_meV_per_magnetic_atom": -70}, {"order": "spins opposed in 1/3 of the Ru2–Ru2 pairs at 3.62 Å, 5/6 of the Ru1–Ru2 pairs at 3.65 Å and 2/3 of the Ru2–Ru2 pairs at 6.27 Å", "energy_meV_per_magnetic_atom": -65}, {"order": "parallel spins", "energy_meV_per_magnetic_atom": 0}]}, "ground_state": {"method": "r²SCAN", "program": "dft", "energy_above_hull_meV_per_atom": 8}, "notes_on_the_results": {"notes": ["By their coarse meshes of k-points, the list's energies can be several meV off.", "The polarisation is averaged over about 0.1 eV, and is negative since it favours the minority spin.", "The magnetic order is undecided, since the lowest states are too close to rank with confidence. One of them has opposed spins and no net moment, and the values are for another. Spins are opposed in 2/3 of the Ru2–Ru2 pairs at 3.62 Å and in 2/3 of the Ru1–Ru2 pairs at 3.65 Å.", "This is the lowest state found from 21 collinear starts. The list's distances and energies, per Ru, are from rougher runs with fewer k-points, on one structure close to the final one. With the two compared states relaxed and with the full k-points, this state lies 28 meV per Ru below the state that parallel spins led to. Some spins of a parallel start turned over by themselves, so there is no relaxed parallel state to compare with. The list leaves out further states, from −63 up.", "A distortion to a lower symmetry shifts atoms by up to 0.02 Å, which is averaged out in the structure that is given."]}}